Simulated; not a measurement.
{"formula": "Ba12Sr6Ca", "space_group": "R-3", "property": "relaxed structure and formation energy", "method": {"name": "r²SCAN", "program": "dft", "known_error": "On alloys and other crystals with few anions or none in our tests, it missed measured formation enthalpies by 0.05 eV per atom and volumes by 1.5% on average. Its competing phases and elements may have used any of our builds. Put on one zero, their energies agreed within 0.13 meV per atom in nine of ten, but about one magnetic run in fifty ended in another state."}, "notes": ["A learned potential took the relaxation's first steps, and DFT finished it. No distortion of lower symmetry was looked for, except any that an order of spins or orbitals brings, so the crystal may be unstable against one.", "The hull is built from a list of measured and predicted phases of these elements, in the same method. Most of those were relaxed by a learned potential and then loosely by DFT, which in a few left the potential's cell as it was.", "The states at the Fermi level are averaged over about 0.1 eV.", "A label such as Ba1 counts that element's sites, in the structure's order.", "The formation energy is relative to bcc Ba, fcc Sr (ferromagnetic in r²SCAN, unlike the real metal; the moments lower that metal by about 8 meV per Sr atom) and fcc Ca.", "Our list of phases has no other structure of this formula, so none was compared."], "caution": "Some of these results are doubtful; see the notes after them.", "values": {"formation_energy_eV_per_atom": 0.028, "energy_above_hull_meV_per_atom": 47, "cohesive_energy_eV_per_atom": 1.94, "band_gap_eV": 0.0, "states_at_fermi_level_per_eV_per_atom": 1.07, "unenhanced_sommerfeld_coefficient_mJ_per_K2_per_mol_of_atoms": 2.51, "density_g_per_cm3": 3.01, "volume_Å3_per_atom": 64.32, "magnetic_order": "ferromagnetic", "kind_of_order_is_decided_in_this_method": false, "net_moment_μB_per_formula_unit": 0.48, "dimensions_of_bonding": 3, "is_polar": false, "nearest_neighbours_Å": {"Sr–Ca": 4.1, "Ba–Ba": 4.3}, "neighbours": {"Ba1": "5 Ba at 4.30 to 4.82 Å, 5 Sr at 4.34 to 4.63 Å and 1 Ca at 4.34 Å", "Ba2": "7 Ba at 4.30 to 4.87 Å and 4 Sr at 4.38 to 4.60 Å", "Sr": "1 Ca at 4.10 Å, 2 Sr at 4.28 Å and 9 Ba at 4.34 to 4.63 Å [distorted icosahedron]", "Ca": "6 Sr at 4.10 Å and 6 Ba at 4.34 Å [icosahedron]"}, "lowest_mixture_of_other_formulas": [{"formula": "Ba13Sr2", "space_group": "P-1", "share_of_atoms": 0.574, "formation_energy_eV_per_atom": -0.022, "structure_is_from": "Alexandria"}, {"formula": "BaSr", "space_group": "C2/m", "share_of_atoms": 0.268, "formation_energy_eV_per_atom": -0.016, "structure_is_by_analogy": true}, {"formula": "Sr2Ca", "space_group": "P-3m1", "share_of_atoms": 0.158, "formation_energy_eV_per_atom": -0.01, "structure_is_from": "our own calculations"}], "energy_above_that_mixture_meV_per_atom": 47}, "structure": {"cell": {"a": 15.128, "c": 18.498}, "sites": [["Ba", "18f", 0.0359, 0.1855, 0.8112], ["Ba", "18f", 0.0625, 0.8536, 0.4102], ["Sr", "18f", 0.0378, 0.4419, 0.7047], ["Ca", "3a", 0, 0, 0]], "relaxed_in": "r²SCAN", "before_relaxation": {"source": "a calculated one from the Alexandria database", "space_group": "R-3", "cell": {"a": 14.845, "c": 18.423}, "sites": [["Ba", "18f", 0.0368, 0.1844, 0.8133], ["Ba", "18f", 0.0623, 0.8526, 0.4099], ["Sr", "18f", 0.0367, 0.4415, 0.704], ["Ca", "3a", 0, 0, 0]]}}, "notes_on_the_results": {"notes": ["A rougher run with slight opposed spins ended close enough in energy to parallel spins that those may not be the lowest, so the kind of order isn't decided.", "DFT often gives a metal weak moments that the real one lacks, so this one's may not be real."]}, "run_times": {"relaxation_and_ground_state": ["The learned potential PET-MAD, first guess at the structure, which DFT may not use (19 atoms): 12 s on 4 vCPUs (Intel Xeon).", "r²SCAN single point, 6 runs: from 10 s (19 atoms, 32 k-points, light settings) to 4.3 min (38 atoms, 16 k-points, spin-polarised, light settings) on 16 vCPUs, summing to 9.4 min.", "r²SCAN relaxation, 4 runs (19 atoms): from 11 s (32 k-points, 5 steps) to 4.8 min (81 k-points, spin-polarised, 3 steps) on 16 vCPUs, summing to 8.4 min.", "r²SCAN single point with band energies (19 atoms, 81 k-points, bands at 55 k-points, spin-polarised): 4.0 min on 16 vCPUs (Intel Xeon).", "Together these used 5.8 vCPU-hours."]}}